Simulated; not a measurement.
{"formula": "NdPdAs", "space_group": "P6_3/mmc", "property": "band gap", "method": {"name": "HSE06, without phonons or spin–orbit coupling", "program": "our DFT code", "known_error": "In our tests HSE06 closed several narrow gaps, of up to 0.3 eV, and an optical one of 0.75 eV. A zero can also be false where the real crystal has a lower symmetry."}, "notes": ["The remaining notes are on the crystal's structure and ground state.", "Nd is calculated as trivalent, with its 4f electrons held in the core, so their moment and levels are left out. Its PAW file is pslibrary's, regenerated with an added f projector that was set by agreement with VASP."], "structure": {"cell": {"a": 4.352, "c": 7.854}, "sites": [["Nd", "2a", 0, 0, 0], ["Pd", "2c", "1/3", "2/3", 0.25], ["As", "2d", "1/3", "2/3", 0.75]], "relaxed_in": "r²SCAN", "starting_structure": "a calculated one from the Materials Project"}, "values": {"band_gap_eV": 0.0}, "ground_state": {"method": "r²SCAN", "program": "our DFT code", "energy_above_hull_meV_per_atom": 0, "band_gap_eV": 0.0, "magnetic_order_without_4f_moments": "none"}, "notes_on_the_results": {"notes": ["The remaining notes are on the crystal's structure and ground state.", "The crystal's relaxation began in space group P6_3mc with 6 atoms in the primitive cell, and ended within 0.03 Å of the higher symmetry of space group P6_3/mmc."]}, "run_times": {"this_property": ["Our DFT code, HSE06 single point with band energies (6 atoms, 144 k-points, bands at 3 k-points): 2.9 min on 16 vCPUs (Intel Xeon)."]}}